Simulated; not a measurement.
{"formula": "Ba2Co5P4", "space_group": "C2/m", "property": "orbital make-up of the electronic states", "method": {"name": "r²SCAN, with Löwdin's projections of the states", "program": "our DFT code", "known_error": "In our tests on 61 crystals, our DFT code and VASP agreed within 0.05 eV on a centre and 1 point on a share nine times in ten, but another choice of orbitals often changes a share by 10 to 60% of itself, and typically moves a centre by 0.1 eV, or by 0.3 for an early metal's d and 0.7 for a metal's p."}, "notes": ["Our DFT code projects the states on free atoms' orbitals, made orthogonal by Löwdin's method, and our own script averages over energy, so counts and shares are approximate.", "A shell's centre is the mean energy of the middle 80% of its filled states, over all its element's atoms, and its marks are the means around their 10% and 90% points. Its count includes its share of the bonds, so a formally empty shell has one too.", "Energies are from the Fermi level, and states are counted down to −12 eV, or −17 for Ba 5p and P 3p. A shell may have gaps between its marks, so its centre is a mean and needn't be a level. Weight in a distant band can pull a mark far out, and the centre too.", "Densities of states are of both spins, and are converged to about 5%, except beside narrow peaks and in dips. Those at the Fermi level are averaged over about 0.1 eV, so beside a steep edge they take in its tail.", "The rest of the states lies in shells that aren't named, such as most elements' outer s, or in no orbital, as between the atoms. Most metals' empty p shells aren't projected on, so their neighbours' counts and shares take in part of that weight.", "The empty d shell of Ba is projected on for the shares, and not for the counts.", "The d shell of Ba is wide enough to take in part of the neighbours' states, so its weight at the Fermi level can be too high.", "These states are calculated without spin–orbit coupling, which would split Ba 5p.", "The remaining notes are on the crystal's structure and ground state.", "r²SCAN puts the magnetic metals Cr, Fe and Co too low in energy beside many of their compounds, so one that has been made can seem unstable, most of all where that element is among its competing phases.", "r²SCAN can give a metal moments that are too large, or that the real one lacks, and can choose the wrong order."], "values": {"filled_shells": {"Ba 5p": {"electrons_per_atom": 6.0, "centre_eV": -13.66, "lower_mark_eV": -14.3, "upper_mark_eV": -12.2}, "Co 3d": {"electrons_per_atom": 8.0, "centre_eV": -2.02, "lower_mark_eV": -4.5, "upper_mark_eV": -0.6}, "P 3p": {"electrons_per_atom": 4.0, "centre_eV": -4.31, "lower_mark_eV": -6.8, "upper_mark_eV": -1.6}}, "states_at_the_fermi_level_per_eV_per_atom": 0.46, "mean_states_per_eV_per_atom_in_ranges_from_the_fermi_level": {"−1.5 to 0 eV": 1.17, "−0.3 to 0 eV": 0.55, "0 to 0.3 eV": 0.41, "0 to 1.5 eV": 0.52}, "shares_at_the_fermi_level_percent": {"Co 3d": 63, "P 3p": 19, "Ba 5d": 10, "the rest": 8}, "states_at_the_fermi_level_per_eV_per_atom_of_its_element": {"Ba 5d": 0.26, "Co 3d": 0.64, "P 3p": 0.23}}, "structure": {"cell": {"a": 11.724, "b": 3.733, "c": 9.613, "beta": 119.59}, "sites": [["Ba", "4i", 0.3229, 0, 0.3597], ["Co", "2a", 0, 0, 0], ["Co", "4i", 0.1652, 0, 0.9241], ["Co", "4i", 0.4703, 0, 0.8097], ["P", "4i", 0.0276, 0, 0.3027], ["P", "4i", 0.3604, 0, 0.9483]], "relaxed_in": "r²SCAN", "starting_structure": "a calculated one, made by putting other elements into a structure from the Materials Project or the Crystallography Open Database and relaxing it with the learned potential PET-OMat"}, "ground_state": {"method": "r²SCAN", "program": "our DFT code", "energy_above_hull_meV_per_atom": 60, "magnetic_order": "antiferromagnetic"}, "notes_on_the_results": {"notes": ["Within 1.5 eV of the Fermi level the density of states, per eV and atom and averaged over about 0.1 eV, is highest (1.57) at −1.10 eV. It stays above half of that from −2.38 to −0.38 eV, which reaches beyond those 1.5 eV. Within 1.5 eV of the Fermi level it is lowest (0.36) at +0.30 eV."]}, "run_times": {"this_property": ["Our DFT code, r²SCAN single point with density of states, 2 runs (22 atoms, 300 k-points, 1,944-point k-mesh for the density of states, spin-polarised): 4.5 to 5.0 min each on 16 vCPUs (AMD EPYC).", "Of these, the runs added for the analysis of the shells (methods run: r²SCAN) used 80 vCPU-minutes.", "Of these, the runs added for the analysis of the Fermi level (methods run: r²SCAN) used 72 vCPU-minutes.", "A calculation may also rest on runs that weren't added for it."]}}